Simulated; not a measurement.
{"formula": "PbAlF5", "space_group": "I4/m", "property": "orbital make-up of the electronic states", "method": {"name": "r²SCAN, with Löwdin's projections of the states", "program": "our DFT code", "known_error": "In our tests on 61 crystals, our DFT code and VASP agreed within 0.05 eV on a centre and 1 point on a share nine times in ten, but another choice of orbitals often changes a share by 10 to 60% of itself, and typically moves a centre by 0.1 eV, or by 0.3 for an early metal's d and 0.7 for a metal's p."}, "notes": ["Our DFT code projects the states on free atoms' orbitals, made orthogonal by Löwdin's method, and our own script averages over energy, so counts and shares are approximate.", "A shell's centre is the mean energy of the middle 80% of its filled states, over all its element's atoms, and its marks are the means around their 10% and 90% points. Its count includes its share of the bonds, so a formally empty shell has one too.", "What a shell has below the lowest energy that is counted, as in the 2s bands of N, O and F, is left out, so its count can be short.", "Energies are from the valence-band top, and states are counted down to −12 eV, or −17 for Pb 6s. A shell may have gaps between its marks, so its centre is a mean and needn't be a level. Weight in a distant band can pull a mark far out, and the centre too.", "The shares of the highest filled and the lowest empty state are means over any states that are degenerate with them. Those within 0.3 eV can differ, since a flatter band nearby can outweigh that state.", "The rest of the states lies in shells that aren't named, such as most elements' outer s, or in no orbital, as between the atoms.", "These states are calculated without spin–orbit coupling, which would split Pb 6p.", "The remaining notes are on the crystal's structure and ground state.", "Without spin–orbit coupling, the gap in r²SCAN of a halide of Tl or Pb is typically about 10% too narrow.", "With spin–orbit coupling a gap in r²SCAN is usually too narrow, so it needn't be nearer the real one than the gap without."], "caution": "The crystal's structure or ground state is in some doubt; see the notes after the results.", "structure": {"cell": {"a": 14.258, "c": 7.193}, "sites": [["Pb", "8h", 0.0514, 0.2239, 0], ["Pb", "8h", 0.2602, 0.4255, 0], ["Al", "4c", 0, 0.5, 0], ["Al", "4e", 0, 0, 0.252], ["Al", "8h", 0.1807, 0.6633, 0], ["F", "2a", 0, 0, 0], ["F", "2b", 0, 0, 0.5], ["F", "4d", 0, 0.5, 0.25], ["F", "8h", 0.0631, 0.3894, 0], ["F", "8h", 0.1134, 0.5528, 0], ["F", "8h", 0.2331, 0.2533, 0], ["F", "16i", 0.0468, 0.8836, 0.2463], ["F", "16i", 0.1004, 0.7084, 0.1717], ["F", "16i", 0.107, 0.2468, 0.3273]], "relaxed_in": "r²SCAN", "starting_structure": "a calculated one from the Materials Cloud three-dimensional crystals database, as copied in the data set Massive Atomic Diversity"}, "values": {"filled_shells": {"Pb 6s": {"electrons_per_atom": 1.9, "centre_eV": -3.78, "lower_mark_eV": -6.1, "upper_mark_eV": -0.2}, "Pb 6p": {"electrons_per_atom": 0.6, "centre_eV": -3.08, "lower_mark_eV": -4.4, "upper_mark_eV": -1.6}, "Al 3p": {"electrons_per_atom": 0.5, "centre_eV": -3.98, "lower_mark_eV": -5.8, "upper_mark_eV": -2.3}, "F 2p": {"electrons_per_atom": 5.7, "centre_eV": -2.43, "lower_mark_eV": -4.8, "upper_mark_eV": -1.0}}, "shares_within_0.3_eV_of_the_valence_band_top_percent": {"F 2p": 66, "Pb 6s": 32, "Pb 6p": 1, "the rest": 1}, "shares_within_0.3_eV_of_the_conduction_band_bottom_percent": {"Pb 6p": 80, "F 2p": 7, "Al 3p": 1, "Pb 6s": 1, "the rest": 12}, "shares_of_the_highest_filled_state_percent": {"F 2p": 67, "Pb 6s": 31, "Pb 6p": 1, "the rest": 1}, "shares_of_the_lowest_empty_state_percent": {"Pb 6p": 79, "F 2p": 6, "Pb 6s": 1, "the rest": 14}}, "ground_state": {"method": "r²SCAN", "program": "our DFT code", "energy_above_hull_meV_per_atom": 5, "magnetic_order": "none"}, "notes_on_the_results": {"notes": ["The remaining notes are on the crystal's structure and ground state.", "The ground state's band edges weren't searched for again with spin–orbit coupling, so its gap with that may be too wide."]}, "run_times": {"this_property": ["Our DFT code, r²SCAN single point with density of states (56 atoms, 4×4×4 k-mesh, 9×9×9 k-mesh for the density of states): 3.9 min on 16 vCPUs (Intel Xeon)."]}}